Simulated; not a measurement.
{"formula": "Ba2MnScSe5", "space_group": "Cmc2_1", "property": "Bader charges", "method": {"name": "r²SCAN+rVV10, with Bader's analysis of the density", "program": "our DFT code", "known_error": "In our tests on over 100 crystals, our DFT code's and VASP's mean charges of an element differed by 0.01 e in the median, and by about 0.3 e at most, in perchlorates, where our DFT code's match a calculation with all the electrons."}, "notes": ["Sites are numbered by element in the order of the structure's list, and are given only where an element's atoms differ by 0.05 e or more.", "A Bader charge is not an oxidation state: in a salt it's usually smaller, and in an alloy it also counts how the atoms share the space.", "Our own script averages the atoms' charges, and gives any maximum of the density on a bond between two like atoms of a non-metal or metalloid to those atoms.", "Electrons between the atoms, as in an electride, count as an atom's unless the density has a maximum there.", "The remaining notes are on the crystal's structure and ground state.", "Without a U, r²SCAN+rVV10 can turn an insulating sulfide or selenide with moments into a metal, as r²SCAN did GaV₄S₈ in our tests, though most such metals had no gap in HSE06 either.", "r²SCAN+rVV10 can give a metal moments that are too large, or that the real one lacks, and can choose the wrong order."], "values": {"mean_charges_e": {"Ba": 1.44, "Mn": 1.09, "Sc": 1.8, "Se": -1.16}, "charges_of_unlike_sites_e": {"Se1": -0.98, "Se2": -1.26, "Se3": -1.2, "Se4": -1.27, "Se5": -1.08}, "mean_basin_volumes_Å3": {"Ba": 26.3, "Mn": 13.6, "Sc": 11.2, "Se": 34.5}}, "structure": {"cell": {"a": 4.166, "b": 18.368, "c": 13.061}, "sites": [["Ba", "4a", 0, 0.129, 0], ["Ba", "4a", 0, 0.1235, 0.3662], ["Mn", "4a", 0, 0.4414, 0.1122], ["Sc", "4a", 0, 0.2027, 0.7006], ["Se", "4a", 0, 0.0451, 0.7104], ["Se", "4a", 0, 0.2999, 0.3339], ["Se", "4a", 0, 0.312, 0.0559], ["Se", "4a", 0, 0.3434, 0.6841], ["Se", "4a", 0, 0.4994, 0.9487]], "relaxed_in": "r²SCAN+rVV10", "starting_structure": "a calculated one from the Alexandria database"}, "ground_state": {"method": "r²SCAN+rVV10", "program": "our DFT code", "energy_above_hull_meV_per_atom": 48, "magnetic_order": "ferromagnetic"}, "run_times": {"this_property": ["Our DFT code, r²SCAN+rVV10 single point with Bader charges (18 atoms, 192 k-points, spin-polarised): 3.0 min on 16 vCPUs (AMD EPYC)."]}}